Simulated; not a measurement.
{"formula": "HfTi2Ni2Pd2As4", "space_group": "Pm", "property": "plasma frequency and Fermi velocity", "method": {"name": "r²SCAN", "program": "The DFT code and BoltzTraP2 26.3.1", "known_error": "In our tests on 28 metals, its plasma frequencies missed the measured ones by 13% in the median and were mostly too high, most of all in the magnets Fe and FeSn, at 1.7 and 2.6 times the measured."}, "notes": ["BoltzTraP2 interpolated the bands from 865 irreducible k-points. The sums over the Fermi surface are at 300 K, without spin–orbit coupling. The plasma frequency is Drude's, unscreened. All electrons are taken to have one mean free path λ, which isn't calculated. Correlations that make electrons heavier are left out."], "caution": "Some of these results are doubtful; see the notes after them.", "structure": {"cell": {"a": 6.274, "b": 3.761, "c": 7.428, "beta": 91.42}, "sites": [["Hf", "1a", 0, 0, 0], ["Ti", "1b", 0.0728, 0.5, 0.3677], ["Ti", "1b", 0.5677, 0.5, 0.497], ["Ni", "1a", 0.3964, 0, 0.2423], ["Ni", "1b", 0.6815, 0.5, 0.128], ["Pd", "1a", 0.8856, 0, 0.625], ["Pd", "1b", 0.1766, 0.5, 0.7517], ["As", "1a", 0.2977, 0, 0.5458], ["As", "1a", 0.7739, 0, 0.3035], ["As", "1b", 0.3035, 0.5, 0.075], ["As", "1b", 0.7357, 0.5, 0.8161]], "relaxed_in": "r²SCAN", "starting_structure": "a calculated one from the Open Quantum Materials Database"}, "values": {"plasma_frequency_eV": 1.02, "rms_fermi_velocity_1e5_m_per_s": 2.03, "resistivity_times_mean_free_path_1e-16_ohm_m2": 107, "lowest_plasma_frequency_eV": 0.85, "highest_plasma_frequency_eV": 1.1, "resistivity_times_mean_free_path_along_best_axis_1e-16_ohm_m2": 93.7, "resistivity_times_mean_free_path_along_worst_axis_1e-16_ohm_m2": 146}, "ground_state": {"method": "r²SCAN", "program": "dft", "energy_above_hull_meV_per_atom": 16, "magnetic_order": "none"}, "notes_on_the_results": {"notes": ["The plasma frequency is 0.85 eV at 4° from [10−1] and 1.10 across that direction, with a root mean square of 1.02. On their own k-mesh, these sums have 0.15 states per eV and atom at the Fermi level.", "The resistivity times λ is 93.7 × 10⁻¹⁶ Ω m² at 14° from [101], 94.3 along b and 146 at 4° from [10−1], with a harmonic mean of 107.", "In this method it has few carriers, whose number rests on a slight overlap of the bands, so these figures are only rough."]}, "run_times": {"this_property": ["r²SCAN single point with band energies, 5 runs (11 atoms, 270 k-points): from 12 s (bands at 124 k-points) to 47 s (bands at 865 k-points) on 16 vCPUs (AMD EPYC), summing to 2.8 min.", "BoltzTraP2, band interpolation and Boltzmann transport, 3 runs (11 atoms): from 3 s (4 bands, 124 irreducible k-points) to 4 s (4 bands, 865 irreducible k-points) on 4 vCPUs (AMD EPYC), summing to 10 s.", "Together these used 45 vCPU-minutes."]}}